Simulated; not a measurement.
{"formula": "CaLaY2Te4", "space_group": "P2/m", "property": "electric field gradients and quadrupole couplings", "method": {"name": "r²SCAN+rVV10", "program": "dft", "known_error": "In our tests on 74 crystals, 83 quadrupole couplings of various elements lay typically 10% from the measured ones, and within 25% four times in five, though small ones can be far off."}, "notes": ["The gradients are for atoms at rest. Vzz is the tensor's principal value of largest size. A coupling is the size of eQVzz/h, for the isotope's tabulated quadrupole moment Q (Stone, IAEA, INDC(NDS)-0833, 2021). A site's number counts its element's sites in the structure's order.", "Spin–orbit coupling is left out, which can move the gradients at and beside Te. In our tests it moved some heavy elements' by next to nothing, and Bi's in Bi₂Se₃ by over half."], "caution": "Some of these results are doubtful; see the notes after them.", "structure": {"cell": {"a": 7.681, "b": 4.407, "c": 7.695, "beta": 109.36}, "sites": [["Ca", "1a", 0, 0, 0], ["La", "1f", 0, 0.5, 0.5], ["Y", "1e", 0.5, 0.5, 0], ["Y", "1g", 0.5, 0, 0.5], ["Te", "2m", 0.262, 0, 0.76], ["Te", "2n", 0.258, 0.5, 0.2471]], "relaxed_in": "r²SCAN+rVV10", "starting_structure": "a calculated one from the Alexandria database"}, "values": {"sites": {"Ca": {"Vzz_1e21_V_per_m2": -0.03}, "La": {"Vzz_1e21_V_per_m2": 0.64, "asymmetry": 0.06, "Vzz_axis": "towards a neighbouring Te", "isotope": "139La", "quadrupole_coupling_size_MHz": 3.17, "highest_NQR_line_MHz": 0.679}, "Y1": {"Vzz_1e21_V_per_m2": 0.51, "asymmetry": 0.29}, "Y2": {"Vzz_1e21_V_per_m2": 0.3, "asymmetry": 0.44}, "Te1": {"Vzz_1e21_V_per_m2": 3.61, "asymmetry": 0.12}, "Te2": {"Vzz_1e21_V_per_m2": -2.98, "asymmetry": 0.14}}}, "ground_state": {"method": "r²SCAN+rVV10", "program": "dft", "energy_above_hull_meV_per_atom": 30, "magnetic_order": "none"}, "notes_on_the_results": {"notes": ["At La, a coarser mesh of k-points changes the gradient by 10%.", "At Ca, Y1, Y2, Te1 and Te2, a coarser mesh of k-points may change the gradient by up to a quarter, or by 0.04 × 10²¹ V/m² where it is small.", "At Ca the asymmetry comes out as 0.38, and 43Ca's coupling and highest NQR line as 0.026 and 0.006 MHz. Only Vzz is given as a value, and it shows only that the gradient is near zero, since in a metal so small a one may be mostly the k-mesh's noise."]}, "run_times": {"this_property": ["r²SCAN+rVV10 single point with electric field gradients, 2 runs (8 atoms): 26 s (784 k-points) and 45 s (1,620 k-points) on 16 vCPUs (AMD EPYC)."]}}